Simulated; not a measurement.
{"formula": "KNiVO4·H2O", "space_group": "Pmn2_1", "property": "electric field gradients and quadrupole couplings", "method": {"name": "r²SCAN+U (U = 2.4 eV on Ni and 1 eV on V)", "program": "our DFT code", "known_error": "In our tests on 74 crystals, none a known magnet or with a U, 83 quadrupole couplings lay typically 10% from the measured ones, but small ones can be far off, and in four salts with nearly degenerate d orbitals Fe's Mössbauer splittings were mostly 1.6 to 3 times too large."}, "notes": ["The gradients are for atoms at rest. Vzz is the tensor's principal value of largest size. A coupling is the size of eQVzz/h, for the isotope's tabulated quadrupole moment Q (Stone, IAEA, INDC(NDS)-0833, 2021). A site's number counts its element's sites in the structure's order.", "The gradient at Ni is less sure than the known error says. In our repeats of gradients over 0.3 × 10²¹ V/m² that passed our other checks, our DFT code's and VASP's sizes differed by over a quarter at 17 of 48 sites of Ni and 12 of 44 of Ir, against 4% of all others.", "The gradients are those of the magnetic state, whose order, uneven filling of the orbitals or slight distortion can give a site a gradient or an asymmetry that the structure's symmetry forbids. Where it makes a site's atoms differ, the largest is given. An NQR line leaves out the hyperfine field of that order, which would split it.", "Our tests had no ²H. Where water or a CH₃, NH₃ or NH₄ group turns, a measured coupling is an average, and can be far smaller.", "The remaining notes are on the crystal's structure and ground state.", "In our tests on oxides of divalent Mn or Ni, the gap in r²SCAN with a U was mostly too narrow, by up to 1.8 eV.", "r²SCAN+U can choose the wrong magnetic order, or give one to a crystal that really has none."], "caution": "Some of these results are doubtful; see the notes after them.", "values": {"sites": {"K": {"Vzz_1e21_V_per_m2": -1.48, "asymmetry": 0.36, "isotope": "39K", "quadrupole_coupling_size_MHz": 2.16, "highest_NQR_line_MHz": 1.1}, "Ni": {"Vzz_1e21_V_per_m2": -1.39, "asymmetry": 0.36, "isotope": "61Ni", "quadrupole_coupling_size_MHz": 5.45, "highest_NQR_line_MHz": 2.78}, "V": {"Vzz_1e21_V_per_m2": -1.91, "asymmetry": 0.59, "Vzz_axis": "along b (towards a neighbouring O)", "isotope": "51V", "quadrupole_coupling_size_MHz": 2.4, "highest_NQR_line_MHz": 0.495}, "O1": {"Vzz_1e21_V_per_m2": -11.8, "asymmetry": 0.8, "isotope": "17O", "quadrupole_coupling_size_MHz": 7.32, "highest_NQR_line_MHz": 2.0}, "O2": {"Vzz_1e21_V_per_m2": 3.01, "asymmetry": 0.43, "isotope": "17O", "quadrupole_coupling_size_MHz": 1.86, "highest_NQR_line_MHz": 0.54}, "O3": {"Vzz_1e21_V_per_m2": -1.83, "asymmetry": 0.22, "isotope": "17O", "quadrupole_coupling_size_MHz": 1.13, "highest_NQR_line_MHz": 0.337}, "O4": {"Vzz_1e21_V_per_m2": -3.62, "asymmetry": 0.47, "isotope": "17O", "quadrupole_coupling_size_MHz": 2.24, "highest_NQR_line_MHz": 0.646}, "H": {"Vzz_1e21_V_per_m2": 3.47, "asymmetry": 0.07, "isotope": "2H", "quadrupole_coupling_size_MHz": 0.24, "highest_NQR_line_MHz": 0.184}}}, "structure": {"cell": {"a": 5.758, "b": 8.349, "c": 4.76}, "sites": [["K", "2a", 0, 0.0575, 0], ["Ni", "2a", 0, 0.4893, 0.1456], ["V", "2a", 0, 0.713, 0.5653], ["O", "2a", 0, 0.3013, 0.4384], ["O", "2a", 0, 0.6919, 0.9178], ["O", "2a", 0, 0.9099, 0.4979], ["O", "4b", 0.2425, 0.6179, 0.4176], ["H", "4b", 0.1333, 0.319, 0.563]], "relaxed_in": "r²SCAN+U (U = 2.4 eV on Ni and 1 eV on V)", "starting_structure": "a calculated one from the Open Quantum Materials Database"}, "ground_state": {"method": "r²SCAN+U", "program": "our DFT code", "energy_above_hull_meV_per_atom": 13, "magnetic_order": "antiferromagnetic"}, "notes_on_the_results": {"notes": ["By Löwdin's projections, V's d orbitals hold 3.29 electrons, and dxy + dx²−y² − (dxz + dyz)/2 − dz² is −0.09, with z along the axis of Vzz. These counts move charge from anions to cations, so they compare only between sites with like neighbours, and to about 0.03 electron. A positive imbalance makes Vzz more positive, but uneven p orbitals, which aren't counted, often outweigh it.", "Where the asymmetry is near 1, Vzz's sign and axis say little."]}, "run_times": {"this_property": ["Our DFT code, r²SCAN+U single point with electric field gradients (20 atoms, 180 k-points, spin-polarised): 66 s on 16 vCPUs (Intel Xeon).", "Our DFT code, r²SCAN+U single point (20 atoms, 180 k-points, spin-polarised): 68 s on 16 vCPUs (Intel Xeon).", "Together these used 36 vCPU-minutes."]}}